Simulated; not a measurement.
{"formula": "In(OH)3", "space_group": "R-3", "property": "the gap and the moments in a hybrid functional", "method": {"name": "a hybrid functional, starting from the crystal as relaxed in r²SCAN", "program": "dft", "settings": {"hybrid": "PBE0"}, "run_in": "PBE0", "as_run": ["The DFT code calculated the crystal as relaxed in r²SCAN, with no atom moved, in PBE0, which has 25% exact exchange at every range, with the rest of exchange and correlation from PBE."], "in_general": "Bands and any moments are made self-consistent in the hybrid from the ground state's magnetic order, with atoms held and without spin–orbit coupling. The less a crystal screens, the more exact exchange it needs. In our tests against 125 nonmagnetic solids' measured gaps, HSE06 was mostly nearer where PBE0 gave under 5 eV, which averaged 0.5 too wide. PBE0 was nearer above. Beyond 6.5 eV both fell short. The DFT code gives the levels and the moments, and our own scripts find the band edges among them.", "caveats": ["The real crystal is cubic, with each H in one of two places at random. This is an ordered model of it."]}, "notes": ["The DFT code calculated the crystal as relaxed in r²SCAN, with no atom moved, in PBE0, which has 25% exact exchange at every range, with the rest of exchange and correlation from PBE."], "structure": {"cell": {"a": 11.324, "c": 6.859}, "sites": [["In", "3a", 0, 0, 0], ["In", "9e", 0.5, 0, 0], ["O", "18f", 0.0074, 0.1629, 0.1759], ["O", "18f", 0.0528, 0.2732, 0.6037], ["H", "18f", 0.0235, 0.5992, 0.6505], ["H", "18f", 0.0734, 0.8807, 0.7382]], "relaxed_in": "r²SCAN", "starting_structure": "a calculated one from the Materials Project"}, "values": {"band_gap_by_PBE0_in_eV": 5.37}, "notes_on_the_results": {"notes": ["Band gap (PBE0): 5.37 eV, indirect, from the zone-boundary point k = (0, 1, 0.5) to Γ. The least direct gap is 5.49 eV, at Γ. r²SCAN's own gap is 3.57 eV, and its least direct gap is 3.67 eV. Here k is in the reciprocal axes of the conventional cell."]}, "run_times": {"this_calculation": ["PBE0 single point with band energies (28 atoms, 3×3×3 k-mesh, bands at 3 k-points): 23 s on 16 vCPUs (Intel Xeon)."]}}